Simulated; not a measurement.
{"property": "migration barrier, by several methods", "host": "GeO2", "host_structure": "rutile", "defect": "interstitial Ar", "charge": 0, "unpaired_electrons": 0, "definition": "The highest point of the lowest path that was found on which the guest can travel without end in at least one direction, counted from the defect's lowest form (a form is a relaxed local minimum), at a fixed charge and spin. As for diffusion in equilibrium, the path needn't pass through that form, though a guest that starts there has to get out of it first. The guest may take a host atom's site while that atom stays beside it (within 3.3 Å for the lowest form, unless the path has a lower one, and about 4.7 Å on the way, or 0.3 Å more in the larger cell). It leaves out the energy to form the defect, and any trapping at others. That path is r²SCAN's, for travel along [0 0 1]. Only this charge was tried. It needn't be the stable one at a given Fermi level.", "in_every_method": "The structures are r²SCAN's, in fixed supercells on the host's r²SCAN lattice, and the other methods' values are at those. A method shares the doubts of those that it builds on. There is no zero-point, thermal or spin–orbit term, and the two functionals have no added dispersion term. The values are for supercells with no spin polarisation, and a state with opposite moments on two parts of the defect can be lower.", "check_against_measurements": "The only measured barriers of interstitials in oxides were of H, Li and He in TiO₂, SnO₂ and In₂O₃. The methods agreed far better with each other than with those. The search can miss a lower form or path, which no later method would mend, and a measured barrier can include trapping or be along a harder direction.", "methods": [{"method": "r²SCAN", "program": "dft", "how": "Plane-wave PAW DFT, on the host's r²SCAN lattice, with the supercell fixed and all atoms free. Forms were relaxed from many starts and joined by climbing-image elastic bands, in r²SCAN at 420 eV, in 96 sites with one mean-value k-point. The search then went on from its low forms and hops in 288 sites with one mean-value k-point. In all it took 59 relaxations and 42 bands in r²SCAN. r²SCAN's barrier is from single points on the deciding structures, at 520 eV with 2×2×2 k-points. Those runs were made earlier, and aren't among the times below.", "known_error": "It missed 5 measured barriers in oxides by 0.42 eV on average (at worst 1.16 too low).", "barrier_eV": 0.2}, {"method": "HSE06", "program": "dft", "how": "r²SCAN's value, plus the change from r²SCAN to HSE06 in self-consistent single points, in 96 sites at 520 eV with one mean-value k-point.", "known_error": "It missed 5 measured barriers in oxides by 0.44 eV on average (at worst 1.17 too low).", "barrier_eV": 0.17}, {"method": "RPA+ on r²SCAN's orbitals", "program": "dft", "how": "r²SCAN's value, plus the change from r²SCAN to exact exchange with random-phase correlation and a local short-range correction, evaluated once on r²SCAN's orbitals. That is for the whole cell of 96 sites at 500 eV, without the cores' correlation, at the one k-point (½, ½, 0).", "known_error": "It missed 5 measured barriers in oxides by 0.47 eV on average (at worst 1.16 too low). Another k-point moved its change by up to 0.24 eV in a test with a small gap, and by 0.03 or less in four others.", "barrier_eV": 0.18, "each_run_with_its_scf": ["30.2 minutes on 32 vCPUs, with 27 GiB", "25.9 minutes on 32 vCPUs, with 27 GiB"]}, {"method": "RPA+ on HSE06's orbitals", "program": "dft", "how": "HSE06's value, plus the change from HSE06 to exact exchange with random-phase correlation and a local short-range correction, evaluated once on HSE06's orbitals. That is for the whole cell of 96 sites at 500 eV, without the cores' correlation, at the one k-point (½, ½, 0).", "known_error": "It missed 5 measured barriers in oxides by 0.47 eV on average (at worst 1.16 too low). Other k-points moved its change by up to 0.05 eV in five hops in Si and Ge.", "barrier_eV": 0.17, "each_run_with_its_scf": ["33.9 minutes on 32 vCPUs, with 39 GiB", "36.8 minutes on 32 vCPUs, with 39 GiB"]}, {"method": "CCSD(T) embedded in RPA+", "program": "dft", "how": "The value in RPA+ on HSE06's orbitals, plus the change when coupled cluster with singles, doubles and perturbative triples replaces it for 96 electrons on and around 1 Ar, 6 O and 4 Ge, in the same cell and at the same k-point. It keeps about 8 to 11 virtual natural orbitals for each occupied one, with an MP2 correction for more. The rest of the crystal stays in RPA+.", "known_error": "It missed 5 measured barriers in oxides by 0.46 eV on average (at worst 1.13 too low). A larger region or more virtual orbitals moved it by up to 0.03 eV in five simple closed-shell hops.", "barrier_eV": 0.16, "each_run_with_its_scf_and_rpa": ["141.9 minutes on 60 vCPUs, with 72 GiB", "138.7 minutes on 60 vCPUs, with 71 GiB"]}], "warnings_in_those_runs": {"correlation_precision": "With these settings, the correlated method runs partly below double precision."}, "structures": {"about": "r²SCAN's places in the smaller cell, in Å, of the atoms near the change, at the minimum and then at the saddle, where like atoms are paired by nearness. The saddle needn't lie beside the minimum, so the arrows needn't show a single hop, and an atom's periodic image may be nearer to the guest than the place that is shown. A star marks CCSD(T)'s region.", "unit_cell_ang": [[4.41, 0.0, 0.0], [0.0, 4.41, 0.0], [0.0, 0.0, 2.87]], "supercell_ang": [[0.0, 8.821, 5.74], [8.821, 0.0, -5.74], [0.0, 8.821, -5.74]], "atoms": ["Ar* 0.00 0.00 0.00 → 0.11 0.24 0.71", "O* 1.77 1.14 0.77 → 2.10 1.13 0.71", "O* -1.14 1.76 -0.78 → -1.10 1.59 -0.77", "O* 1.14 -1.76 -0.78 → 0.96 -1.50 -0.72", "O* -1.76 -1.15 0.77 → -1.69 -1.14 0.71", "Ge* -0.08 2.39 0.70 → -0.20 2.48 0.71", "O* -0.86 1.35 2.10 → -1.10 1.59 2.20", "O* 0.86 -1.36 2.10 → 0.96 -1.50 2.14", "Ge* -2.39 -0.09 -0.71 → -2.30 -0.05 -0.72", "Ge* 0.08 -2.40 0.70 → 0.05 -2.37 0.71", "Ge* 2.40 0.08 -0.71 → 2.40 0.05 -0.71", "O -1.35 -0.86 -2.10 → -1.32 -0.84 -2.11", "O 1.36 0.86 -2.10 → 1.34 0.84 -2.09", "Ge 2.27 0.05 2.15 → 2.40 0.05 2.14", "Ge -2.26 -0.06 2.15 → -2.30 -0.05 2.15", "O 1.36 0.86 3.58 → 1.34 0.84 3.52", "Ge -0.05 2.26 -2.16 → -0.04 2.21 -2.15", "Ge 0.06 -2.27 -2.16 → 0.03 -2.21 -2.14", "O 0.83 3.08 2.14 → 0.83 3.06 2.12", "O 0.87 3.10 -0.73 → 0.83 3.06 -0.69", "O 3.11 -0.87 0.72 → 3.14 -0.95 0.71", "O -3.10 0.86 0.72 → -3.11 0.85 0.71"]}, "run_times": ["r²SCAN single point, in the DFT code, 2 runs (97 atoms): 12 to 13 s each on 16 vCPUs (AMD EPYC).", "HSE06 single point, in the DFT code, 2 runs (97 atoms): 58 to 68 s each on 16 vCPUs (AMD EPYC).", "RPA+ single point on r²SCAN's orbitals, in the DFT code, 2 runs (97 atoms): 1,554 to 1,812 s each on 32 vCPUs (AMD EPYC).", "RPA+ single point on HSE06's orbitals, in the DFT code, 2 runs (97 atoms): 2,036 to 2,212 s each on 32 vCPUs (AMD EPYC).", "CCSD(T) within RPA+ single point on HSE06's orbitals, in the DFT code, 2 runs (97 atoms): 8,326 to 8,518 s each on 60 vCPUs (Intel Xeon)."]}